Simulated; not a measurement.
{"formula": "Ba2Ag2Au15", "space_group": "R-3m", "property": "electric field gradients and quadrupole couplings", "method": {"name": "r²SCAN", "program": "dft", "known_error": "These runs use's own PAW data, which differ from the ground state's."}, "notes": ["The gradients are for atoms at rest. Vzz is the tensor's principal value of largest size. A coupling is the size of eQVzz/h, for the isotope's tabulated quadrupole moment Q (Stone, IAEA, INDC(NDS)-0833, 2021). A site's number counts its element's sites in the structure's order.", "Spin–orbit coupling is left out, which can move the gradients at and beside Au. In our tests it moved some heavy elements' by next to nothing, and Bi's in Bi₂Se₃ by over half."], "caution": "Some of these results are doubtful; see the notes after them.", "values": {"sites": {"Ba": {"Vzz_1e21_V_per_m2": 6.43, "asymmetry": 0.0, "isotope": "137Ba", "quadrupole_coupling_size_MHz": 36.7, "highest_NQR_line_MHz": 18.3}, "Ag": {"Vzz_1e21_V_per_m2": 5.28, "asymmetry": 0.0}, "Au1": {"Vzz_1e21_V_per_m2": 18.0, "asymmetry": 0.37, "Vzz_axis": "at 80° to its shortest bond (to Au)", "isotope": "197Au", "quadrupole_coupling_size_MHz": 238, "highest_NQR_line_MHz": 122}, "Au2": {"Vzz_1e21_V_per_m2": -18.7, "asymmetry": 0.03, "Vzz_axis": "at 19° to its shortest bond (to Au)", "isotope": "197Au", "quadrupole_coupling_size_MHz": 248, "highest_NQR_line_MHz": 124}, "Au3": {"Vzz_1e21_V_per_m2": -22.0, "asymmetry": 0.66, "Vzz_axis": "at right angles to c", "isotope": "197Au", "quadrupole_coupling_size_MHz": 291, "highest_NQR_line_MHz": 156}}}, "structure": {"cell": {"a": 9.728, "c": 14.207}, "sites": [["Ba", "6c", 0, 0, 0.3413], ["Ag", "6c", 0, 0, 0.0966], ["Au", "9d", 0.5, 0, 0.5], ["Au", "18f", 0.2989, 0, 0], ["Au", "18h", 0.1662, 0.8338, 0.487]], "relaxed_in": "r²SCAN", "starting_structure": "a calculated one from the Alexandria database"}, "ground_state": {"method": "r²SCAN", "program": "dft", "energy_above_hull_meV_per_atom": 6, "magnetic_order": "none"}, "notes_on_the_results": {"notes": ["By Löwdin's projections in the DFT code, Au1's d orbitals hold 9.73 electrons, and dxy + dx²−y² − (dxz + dyz)/2 − dz² is −0.03, with z along the axis of Vzz; Au2's d orbitals hold 9.77 electrons, and dxy + dx²−y² − (dxz + dyz)/2 − dz² is +0.03, with z along the axis of Vzz; Au3's d orbitals hold 9.74 electrons, and dxy + dx²−y² − (dxz + dyz)/2 − dz² is +0.03, with z along the axis of Vzz. These counts move charge from anions to cations, so they compare only between sites with like neighbours, and to about 0.03 electron. A positive imbalance makes Vzz more positive, but uneven p orbitals, which aren't counted, often outweigh it.", "The gradient at Au1, Au2 and Au3 is less sure than the known error says. Those of linear gold(I) were 11 to 38% too small, and those of square-planar gold(III) up to 1.9 mm/s off, most of all where the measured one is near zero.", "At Ba and Ag, a coarser mesh of k-points may change the gradient by up to a quarter, or by 0.04 × 10²¹ V/m² where it is small."]}, "run_times": {"this_property": ["r²SCAN single point with electric field gradients (19 atoms, 9×9×9 k-mesh): 39 s on 16 vCPUs (Intel Xeon).", "r²SCAN single point with electric field gradients on a coarser k-mesh as a check (19 atoms, 256 k-points): 1.9 min on 4 vCPUs (Intel Xeon).", "r²SCAN single point (19 atoms, 256 k-points): 26 s on 16 vCPUs (Intel Xeon).", "Together these used 25 vCPU-minutes."]}}